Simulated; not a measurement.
{"formula": "Pd5CuAu6", "space_group": "Immm", "property": "electric field gradients and quadrupole couplings", "method": {"name": "r²SCAN", "program": "our DFT code", "known_error": "These runs use's own PAW data, which differ from the ground state's."}, "notes": ["The gradients are for atoms at rest. Vzz is the tensor's principal value of largest size. A coupling is the size of eQVzz/h, for the isotope's tabulated quadrupole moment Q (Stone, IAEA, INDC(NDS)-0833, 2021). A site's number counts its element's sites in the structure's order.", "Spin–orbit coupling is left out, which can move the gradients at and beside Au. In our tests it moved some heavy elements' by next to nothing, and Bi's in Bi₂Se₃ by over half."], "caution": "Some of these results are doubtful; see the notes after them.", "structure": {"cell": {"a": 4.05, "b": 7.763, "c": 12.154}, "sites": [["Pd", "2a", 0, 0, 0], ["Pd", "4i", 0, 0, 0.3353], ["Pd", "4j", 0.5, 0, 0.1664], ["Cu", "2d", 0.5, 0, 0.5], ["Au", "4h", 0, 0.2449, 0.5], ["Au", "8l", 0, 0.2526, 0.1653]], "relaxed_in": "r²SCAN", "starting_structure": "a calculated one from the Alexandria database"}, "values": {"sites": {"Pd1": {"Vzz_1e21_V_per_m2": null}, "Pd2": {"Vzz_1e21_V_per_m2": -1.35, "asymmetry": 0.3, "isotope": "105Pd", "quadrupole_coupling_size_MHz": 21.5, "highest_NQR_line_MHz": 6.35}, "Pd3": {"Vzz_1e21_V_per_m2": null}, "Cu": {"Vzz_1e21_V_per_m2": 0.62, "asymmetry": 0.4, "isotope": "63Cu", "quadrupole_coupling_size_MHz": 3.3, "highest_NQR_line_MHz": 1.69}, "Au1": {"Vzz_1e21_V_per_m2": 3.92, "asymmetry": 0.8, "Vzz_axis": "along a", "isotope": "197Au", "quadrupole_coupling_size_MHz": 51.9, "highest_NQR_line_MHz": 28.6}, "Au2": {"Vzz_1e21_V_per_m2": 3.53, "asymmetry": 0.09, "Vzz_axis": "at 15° to its shortest bond (to Cu)", "isotope": "197Au", "quadrupole_coupling_size_MHz": 46.7, "highest_NQR_line_MHz": 23.4}}}, "ground_state": {"method": "r²SCAN", "program": "our DFT code", "energy_above_hull_meV_per_atom": 17, "magnetic_order": "none"}, "notes_on_the_results": {"notes": ["In 10²¹ V/m², Vzz comes out as −0.3 (asymmetry 0.11) at Pd1 and +0.21 (asymmetry 0.04) at Pd3. That isn't given as a value, since it changes much with the k-points.", "At Au1, a coarser mesh of k-points changes the gradient by 8%.", "At Au2, a coarser mesh of k-points changes the gradient by 8%.", "By Löwdin's projections in our DFT code, Au1's d orbitals hold 9.73 electrons, and dxy + dx²−y² − (dxz + dyz)/2 − dz² is 0.00, with z along the axis of Vzz; Au2's d orbitals hold 9.73 electrons, and dxy + dx²−y² − (dxz + dyz)/2 − dz² is 0.00, with z along the axis of Vzz. These counts move charge from anions to cations, so they compare only between sites with like neighbours, and to about 0.03 electron. A positive imbalance makes Vzz more positive, but uneven p orbitals, which aren't counted, often outweigh it.", "The gradient at Pd2 is what is left of large parts that cancel. In our repeats of gradients over 0.3 × 10²¹ V/m² that passed our other checks, our DFT code's and VASP's sizes differed by over a quarter at 3 of 36 sites of Pd.", "The gradient at Au1 and Au2 is less sure than the known error says. Those of linear gold(I) were 11 to 38% too small, and those of square-planar gold(III) up to 1.9 mm/s off, most of all where the measured one is near zero.", "At Pd2 and Cu, a coarser mesh of k-points may change the gradient by up to a quarter, or by 0.04 × 10²¹ V/m² where it is small."]}, "run_times": {"this_property": ["Our DFT code, r²SCAN single point with electric field gradients (12 atoms, 1,080 k-points): 68 s on 4 vCPUs (Intel Xeon).", "Our DFT code, r²SCAN single point with electric field gradients on a coarser k-mesh as a check (12 atoms, 540 k-points): 34 s on 4 vCPUs (Intel Xeon).", "Our DFT code, r²SCAN single point (12 atoms, 540 k-points): 21 s on 16 vCPUs (AMD EPYC).", "Together these used 12 vCPU-minutes."]}}